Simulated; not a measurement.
{"material": "amorphous SiO₂/largely crystalline HfO₂ with an oxide layer of 75% V and 25% La", "family": "dipole layers between amorphous silica and largely crystalline hafnia", "design": {"dopant": "La", "codopant": "V", "share": 75}, "added_cations_1e14_per_cm2": {"La": 1.81, "V": 5.44}, "method": "Learned potentials made this structure. NEP89 quenched the two films, and PET-MAD relaxed them, and then, with every mass set to 25 u, melted the middle of the stack at 5000 K, held it at 3200 K for 4.5 ps, cooled it to 1400 K in 9 ps and then to 100 K, and relaxed it. r²SCAN at 500 eV (PAW, Γ point, dipole correction) then relaxed it for up to 12 steps, towards 0.12 eV/Å. Atoms tagged 0 stayed where the potentials put them, and those tagged 2 moved as one body. The undoped stacks' and crystalline oxides' values were calculated beforehand in the DFT code, with the same PAW files. A threshold shift is the vacuum step of a blank, which is the same stack with a layer of HfO₂, less this stack's.", "check_against_measurements": "This method missed its check: for six elements, differences between mean shifts were 0.32 V off, where 0.25 was allowed and predicting no change gives 0.44. That supports a large change's direction, and not its size. The other quantities are unchecked. No measured shift was compared for V.", "limits": "There is no silicon channel, gate metal or fixed charge, and the layer was put at the interface by hand. The potentials have no explicit long-range electrostatics. PET-MAD's energies favour large dipoles more than r²SCAN's do, so it probably exaggerates differences between layers. The slab's free faces can set its gap. The melt's height is fixed by an assumed volume for each oxide, which the added thickness mostly repeats.", "note": "This is one small glass. Its step scatters from glass to glass by 0.6 to 1.2 V, depending on the layer, so only the mean of many is a prediction. A state's shares are as the DFT code divides it among the atoms, and another division would give other shares.", "zero_of_the_shifts": "The blank only adds HfO₂ to HfO₂, which should shift nothing, yet its vacuum step lies 0.26 ± 0.05 V from that of the stack with no layer, for an unknown cause. So the zero of these shifts is unsure by about that much, and those from the blank were mostly more negative than the measured ones.", "threshold_shift_of_all_cells_V": {"mean": -0.343, "standard_error": 0.073, "cells": 127, "mean_from_the_stack_with_no_layer": -0.077}, "r2SCAN": {"vacuum_step_hafnia_less_silica_eV": -1.201, "slab_gap_eV": 1.959, "highest_filled_state_shares": {"Si": 0.0, "O": 0.95, "Hf": 0.05, "V": 0.0, "La": 0.0}, "lowest_empty_state_shares": {"Si": 0.0, "O": 0.26, "Hf": 0.03, "V": 0.71, "La": 0.0}, "threshold_shift_V": -0.732, "largest_force_left_eV_per_angstrom": 0.244, "dopants": {"La": {"effective_coordination_number": 5.46, "oxygen_bond_angstrom": 2.409, "share_of_its_oxygens_on_Si": 0.33, "share_of_its_oxygens_on_Hf": 0.5}, "V": {"effective_coordination_number": 4.15, "oxygen_bond_angstrom": 1.75, "share_of_its_oxygens_on_Si": 0.18, "share_of_its_oxygens_on_Hf": 0.75}}, "Si_O_Si_bridges": 44, "oxygens_on_one_Si": 8, "O_O_bonds": 0}, "structure_from_the_learned_potentials": {"cell_angstrom": [10.5, 10.5, 30.0], "elements": "Si O O O O Si Si O O O Si O Si O O Si Si O Si Si O O O O O O O Si O O Si O O O O O O O Si O Si Si O O Si O Si O O O O Si O O O O Si O O O Si O O Si O O Si O O Si Si Si O Hf Hf O O O O O O O O Hf O Hf O O O O O Hf O Hf O Hf O O O O O Hf Hf O O Hf Hf O O O O O Hf Hf O O O O Hf Hf O O O O Hf Hf O O O O Hf Hf O O Hf Hf O Hf Hf O O O Hf O V O O O V O O O O O O V O O O O V La V La O O O V O O", "tags": "00000101101101110010101010110010110000110110010101101101111000011010010022122212111111222121212112212111221211122211112212211211122222211221221111111111111111111111111111", "positions_angstrom": [[2.89, 8.423, 5.885], [7.888, 6.806, 6.234], [8.286, 2.009, 7.212], [9.665, 8.575, 5.737], [4.387, 8.602, 5.31], [7.691, 1.87, 11.711], [6.776, 9.222, 8.767], [4.092, 2.991, 10.087], [0.659, 4.881, 13.313], [8.072, 8.752, 7.903], [3.655, 7.379, 13.792], [10.224, 5.063, 10.754], [1.938, 3.24, 6.952], [6.284, 8.262, 11.833], [8.705, 8.898, 11.983], [9.224, 6.1, 9.967], [1.843, 8.073, 8.426], [3.144, 2.26, 6.473], [10.07, 8.715, 11.19], [1.388, 6.0, 6.427], [6.469, 2.292, 10.678], [4.971, 0.527, 5.72], [3.383, 8.262, 12.438], [1.742, 9.541, 5.528], [7.837, 6.24, 10.775], [8.966, 5.626, 8.422], [9.95, 7.565, 10.042], [7.385, 2.962, 14.542], [0.643, 9.047, 7.885], [0.4, 2.81, 6.648], [10.491, 1.163, 10.28], [2.182, 4.626, 6.189], [2.03, 6.257, 11.435], [4.727, 6.216, 13.607], [7.006, 9.18, 5.475], [5.868, 2.868, 6.164], [1.496, 6.551, 7.959], [10.315, 5.756, 6.13], [2.15, 7.849, 11.499], [7.158, 10.113, 10.043], [8.16, 8.385, 6.308], [7.268, 9.523, 11.621], [4.299, 0.946, 14.978], [10.125, 0.452, 6.257], [8.85, 5.644, 6.798], [1.536, 1.682, 10.463], [0.329, 9.528, 6.347], [2.258, 8.346, 9.956], [4.987, 1.571, 8.224], [9.201, 1.84, 11.064], [0.777, 8.37, 12.19], [9.874, 1.693, 7.229], [10.469, 10.11, 10.546], [2.212, 6.718, 14.228], [2.157, 7.042, 5.45], [6.224, 7.793, 9.369], [6.349, 6.965, 10.754], [2.112, 3.902, 11.306], [8.357, 3.841, 15.446], [5.635, 9.435, 7.64], [4.702, 1.822, 6.631], [6.578, 3.609, 8.526], [3.113, 8.473, 7.502], [1.012, 5.043, 11.767], [9.179, 6.723, 15.625], [1.97, 3.516, 8.537], [2.418, 2.985, 10.016], [10.328, 1.296, 8.714], [8.047, 4.34, 6.334], [5.55, 2.622, 9.365], [7.188, 3.207, 7.056], [5.518, 9.542, 6.026], [3.474, 2.129, 22.862], [10.473, 0.659, 24.256], [8.661, 7.717, 19.287], [6.969, 2.129, 22.867], [5.218, 4.616, 24.632], [5.224, 7.058, 24.683], [5.24, 6.079, 20.883], [5.225, 9.866, 24.629], [1.56, 0.724, 20.673], [2.952, 5.519, 16.401], [1.627, 8.856, 21.128], [7.768, 10.438, 16.453], [0.045, 8.989, 19.233], [9.003, 2.141, 19.124], [10.47, 4.657, 22.675], [10.468, 7.38, 22.87], [10.479, 9.908, 22.671], [5.072, 0.757, 20.619], [1.726, 9.863, 24.626], [4.665, 4.883, 17.181], [3.471, 4.658, 22.677], [10.219, 4.966, 20.272], [10.471, 2.132, 22.869], [5.317, 7.642, 19.438], [6.795, 8.811, 15.435], [3.472, 7.378, 22.873], [8.719, 4.616, 24.631], [5.244, 3.478, 20.968], [6.976, 7.376, 22.864], [6.874, 10.389, 20.672], [9.394, 5.028, 16.677], [2.924, 3.971, 14.254], [1.726, 1.805, 24.679], [3.474, 0.659, 24.254], [3.489, 4.92, 20.553], [8.718, 7.061, 24.69], [6.985, 9.059, 19.249], [9.268, 4.079, 18.524], [6.112, 4.038, 18.657], [3.478, 9.903, 22.672], [6.972, 5.91, 24.259], [8.72, 3.246, 23.158], [5.238, 8.843, 21.082], [4.048, 6.024, 18.737], [1.647, 5.775, 20.152], [8.716, 8.736, 17.4], [6.97, 0.661, 24.258], [8.721, 8.496, 23.155], [0.634, 4.6, 16.014], [1.719, 4.613, 24.631], [8.726, 9.869, 24.623], [8.755, 6.14, 20.738], [5.148, 2.226, 19.09], [1.721, 8.494, 23.155], [5.803, 3.369, 14.725], [8.732, 3.513, 20.913], [3.442, 8.582, 19.238], [5.219, 1.81, 24.685], [5.221, 3.249, 23.157], [5.224, 8.494, 23.156], [1.715, 7.055, 24.685], [6.972, 9.906, 22.674], [10.467, 5.909, 24.261], [3.349, 10.043, 20.536], [0.828, 8.343, 16.403], [1.722, 3.247, 23.155], [3.469, 5.908, 24.262], [4.487, 2.849, 16.975], [8.72, 1.809, 24.684], [6.973, 4.654, 22.676], [6.863, 4.898, 20.436], [9.469, 0.69, 20.461], [0.048, 9.806, 20.691], [0.672, 2.336, 18.749], [1.746, 3.373, 21.016], [7.673, 2.969, 12.919], [5.326, 1.776, 15.829], [8.893, 1.156, 17.462], [7.197, 0.457, 12.372], [3.37, 3.476, 19.156], [5.307, 5.795, 10.975], [10.047, 6.387, 18.419], [3.291, 1.059, 19.002], [5.553, 7.819, 15.933], [4.123, 8.319, 15.02], [7.205, 1.421, 15.091], [7.016, 6.499, 19.018], [5.891, 6.107, 16.182], [9.72, 8.336, 16.002], [4.694, 4.322, 12.549], [1.868, 5.083, 14.81], [1.907, 7.159, 18.129], [9.263, 9.714, 15.131], [5.963, 0.806, 17.216], [7.112, 1.604, 19.579], [2.006, 2.172, 19.684], [5.187, 8.308, 17.46], [8.88, 8.817, 21.055]]}, "structure_after_r2SCAN": {"cell_angstrom": [10.5, 10.5, 30.0], "elements": "Si O O O O Si Si O O O Si O Si O O Si Si O Si Si O O O O O O O Si O O Si O O O O O O O Si O Si Si O O Si O Si O O O O Si O O O O Si O O O Si O O Si O O Si O O Si Si Si O Hf Hf O O O O O O O O Hf O Hf O O O O O Hf O Hf O Hf O O O O O Hf Hf O O Hf Hf O O O O O Hf Hf O O O O Hf Hf O O O O Hf Hf O O O O Hf Hf O O Hf Hf O Hf Hf O O O Hf O V O O O V O O O O O O V O O O O V La V La O O O V O O", "tags": "00000101101101110010101010110010110000110110010101101101111000011010010022122212111111222121212112212111221211122211112212211211122222211221221111111111111111111111111111", "positions_angstrom": [[2.89, 8.423, 5.885], [7.888, 6.806, 6.234], [8.286, 2.009, 7.212], [9.665, 8.575, 5.737], [4.387, 8.602, 5.31], [7.711, 1.878, 11.678], [6.776, 9.222, 8.767], [4.092, 3.03, 10.085], [0.674, 5.116, 13.277], [8.072, 8.752, 7.903], [3.535, 7.709, 13.824], [10.336, 5.252, 10.694], [1.938, 3.24, 6.952], [6.302, 8.296, 11.838], [8.718, 8.985, 11.963], [9.227, 6.182, 9.929], [1.843, 8.073, 8.426], [3.144, 2.26, 6.473], [10.049, 8.737, 11.136], [1.388, 6.0, 6.427], [6.482, 2.283, 10.657], [4.971, 0.527, 5.72], [3.281, 8.546, 12.429], [1.742, 9.541, 5.528], [7.871, 6.269, 10.793], [8.966, 5.626, 8.422], [9.849, 7.689, 9.913], [7.323, 3.139, 14.387], [0.643, 9.047, 7.885], [0.4, 2.81, 6.648], [10.527, 1.163, 10.276], [2.182, 4.626, 6.189], [2.28, 6.276, 11.498], [4.593, 6.538, 13.637], [7.006, 9.18, 5.475], [5.868, 2.868, 6.164], [1.496, 6.551, 7.959], [10.315, 5.756, 6.13], [2.156, 7.889, 11.497], [7.154, 10.127, 10.034], [8.16, 8.385, 6.308], [7.263, 9.573, 11.622], [4.145, 1.282, 15.132], [10.125, 0.452, 6.257], [8.85, 5.644, 6.798], [1.563, 1.706, 10.461], [0.329, 9.528, 6.347], [2.242, 8.34, 9.949], [4.987, 1.571, 8.224], [9.213, 1.804, 11.023], [0.685, 8.172, 12.11], [9.874, 1.693, 7.229], [10.61, 10.123, 10.604], [2.075, 7.086, 14.22], [2.157, 7.042, 5.45], [6.247, 7.794, 9.368], [6.393, 7.007, 10.768], [2.07, 3.94, 11.293], [8.161, 4.206, 15.242], [5.635, 9.435, 7.64], [4.702, 1.822, 6.631], [6.578, 3.609, 8.526], [3.113, 8.473, 7.502], [1.074, 5.18, 11.743], [9.21, 7.188, 15.299], [1.97, 3.516, 8.537], [2.424, 3.011, 10.015], [10.328, 1.296, 8.714], [8.047, 4.34, 6.334], [5.55, 2.627, 9.371], [7.188, 3.207, 7.056], [5.518, 9.542, 6.026], [3.586, 2.863, 22.622], [10.586, 1.393, 24.015], [8.774, 8.356, 19.118], [7.082, 2.863, 22.627], [5.331, 5.35, 24.392], [5.337, 7.791, 24.443], [5.335, 6.844, 20.642], [5.338, 10.6, 24.388], [1.562, 1.49, 20.37], [2.661, 6.103, 16.458], [1.706, 9.61, 20.833], [7.512, 10.738, 16.678], [0.05, 9.773, 18.948], [9.025, 2.823, 18.852], [10.583, 5.391, 22.435], [10.58, 8.114, 22.63], [10.591, 10.642, 22.431], [5.156, 1.504, 20.395], [1.838, 10.597, 24.386], [4.46, 5.521, 17.1], [3.583, 5.391, 22.437], [10.287, 5.66, 20.057], [10.584, 2.865, 22.629], [5.392, 8.421, 19.171], [6.821, 9.207, 14.967], [3.584, 8.112, 22.632], [8.832, 5.35, 24.391], [5.294, 4.239, 20.761], [7.088, 8.11, 22.624], [7.003, 11.205, 20.454], [9.164, 5.502, 16.34], [2.858, 4.348, 14.486], [1.838, 2.539, 24.439], [3.587, 1.393, 24.014], [3.591, 5.698, 20.346], [8.83, 7.795, 24.45], [7.233, 9.99, 18.933], [8.982, 4.778, 18.239], [6.04, 4.835, 18.446], [3.59, 10.637, 22.432], [7.084, 6.644, 24.019], [8.832, 3.98, 22.917], [5.406, 9.586, 20.811], [4.049, 6.902, 18.553], [1.729, 6.505, 20.063], [8.644, 9.023, 17.154], [7.083, 1.395, 24.018], [8.834, 9.23, 22.915], [0.429, 4.879, 15.921], [1.832, 5.347, 24.391], [8.838, 10.603, 24.383], [8.796, 6.802, 20.569], [5.204, 2.959, 18.861], [1.833, 9.228, 22.915], [5.725, 3.53, 14.341], [8.921, 4.187, 20.695], [3.607, 9.481, 18.898], [5.332, 2.543, 24.445], [5.333, 3.982, 22.917], [5.337, 9.228, 22.916], [1.828, 7.789, 24.445], [7.085, 10.64, 22.434], [10.579, 6.643, 24.02], [3.433, 10.843, 20.281], [0.759, 8.933, 16.167], [1.835, 3.981, 22.915], [3.581, 6.642, 24.022], [4.493, 3.525, 16.724], [8.832, 2.543, 24.444], [7.085, 5.388, 22.436], [6.921, 5.628, 20.187], [9.434, 1.391, 20.262], [0.091, 10.53, 20.451], [0.646, 3.274, 18.587], [1.918, 4.076, 20.797], [7.83, 2.987, 12.851], [5.224, 2.239, 15.766], [8.776, 1.534, 17.396], [7.169, 0.499, 12.372], [3.419, 4.323, 18.85], [5.332, 5.858, 10.983], [10.17, 7.013, 18.383], [3.335, 1.879, 18.802], [5.623, 8.368, 15.711], [4.03, 8.715, 15.006], [7.066, 1.716, 15.17], [7.081, 7.283, 18.837], [5.814, 6.676, 16.128], [9.663, 8.859, 15.716], [4.417, 4.612, 12.553], [1.725, 5.452, 14.862], [1.879, 7.972, 18.023], [9.127, 10.286, 15.049], [5.855, 1.494, 17.321], [7.157, 2.497, 19.455], [2.031, 2.964, 19.45], [5.662, 9.196, 17.188], [9.022, 9.492, 20.842]]}, "run_times": ["melt and quench of 2 cells with the learned potential PET-MAD, 64 runs (170 atoms): 3,049 to 9,246 s each on 4 vCPUs (AMD EPYC).", "r²SCAN relaxation, 128 runs (170 atoms): 120 to 1,245 s each on 16 vCPUs (AMD EPYC, Intel Xeon).", "HSE06 single point, 4 runs (170 atoms): 857 to 1,393 s each on 16 vCPUs (AMD EPYC, Intel Xeon)."]}